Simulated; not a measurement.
{"formula": "Li2ZnGeSe4", "space_group": "Pc", "property": "spin–orbit splittings at the band edges", "method": {"name": "r²SCAN with spin–orbit coupling", "program": "dft", "known_error": "In our tests on 11 semiconductors with no atom heavier than tellurium, r²SCAN's split-off energies were typically 5% under the measured ones (in Carrier and Wei, arXiv:cond-mat/0403409), while its gaps are usually too narrow, and its spin splittings have had only one test against measurement (Sakano et al., arXiv:1205.3005)."}, "notes": ["The bands, and so the gap, were made self-consistent with spin–orbit coupling, with no atom moved.", "Coordinates of k are in the reciprocal axes of the conventional cell.", "The remaining notes are on the crystal's structure and ground state.", "The gap in r²SCAN is typically 20 to 30% too narrow, by our tests."], "structure": {"cell": {"a": 6.59, "b": 6.882, "c": 10.556, "beta": 128.42}, "sites": [["Li", "2a", 0, 0.1552, 0], ["Li", "2a", 0.2513, 0.3288, 0.7573], ["Zn", "2a", 0.7421, 0.3197, 0.2492], ["Ge", "2a", 0.4957, 0.1771, 0.5021], ["Se", "2a", 0.1334, 0.19, 0.4993], ["Se", "2a", 0.3834, 0.3235, 0.264], ["Se", "2a", 0.6177, 0.1479, 0.0073], ["Se", "2a", 0.8458, 0.3392, 0.7369]], "relaxed_in": "r²SCAN", "starting_structure": "a measured one from the Crystallography Open Database"}, "values": {"r²SCAN_gap_without_the_coupling_eV": 2.3, "r²SCAN_gap_with_the_coupling_eV": 2.19, "valence_top_at": "Γ", "conduction_bottom_at": "near k = (0.38, 0.02, −0.38)", "valence_split_off_energy_eV": 0.38, "valence_spin_splitting_meV": 0, "valence_spin_splitting_coefficient_α_eV_Å": 0.1, "conduction_spin_splitting_meV": 14}, "measured": ["Measured: band gap 2.5 eV (monoclinic, approximate value).", "Measured: band gap 1.86 eV (monoclinic)."], "ground_state": {"method": "r²SCAN", "program": "dft", "energy_above_hull_meV_per_atom": 0, "magnetic_order": "none"}, "notes_on_the_results": {"notes": ["Without the coupling, the valence edge at Γ has three levels within 154 meV. With it, the second pair of levels there lies 92 meV lower than the first, and the third 445 meV lower. That fits one threefold level which the crystal field has split, with a split-off energy of 384 meV, though the levels' orbitals weren't examined.", "Without the coupling, the conduction edge isn't a threefold level that lies clear of the other bands, so it gets no split-off energy.", "Spins at the valence edge: the band's two branches lie within 1 meV of each other. Near Γ they part by 2αk, with a linear coefficient α of 0.10 eV Å along [0 1 0] and next to nothing across it. The spins keep mostly to one axis, roughly along [1 0 1]. Their component along it makes up 100% of their squared length, with each direction of k weighted by its splitting squared. Rashba's pattern makes up 47% of the spins' squared length, with the same weights.", "Spins at the conduction edge: the band's two branches lie 14 meV apart. The edge lies 0.121 Å⁻¹ from the zone-boundary point k = (0.5, 0, −0.5), where time reversal makes them meet, and 118 meV lower than the band there. That is more than the splitting, so the edge has been moved by something else, and no linear coefficient describes it."]}, "run_times": {"this_property": ["r²SCAN+SOC single point with band energies (16 atoms, 36 k-points, with a search for the band edges over many further k-points): 2.2 min on 16 vCPUs (AMD EPYC)."]}}